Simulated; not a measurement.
{"material": "amorphous Ti₀.₆Al₀.₄O₁.₈ on Ge", "family": "amorphous insulators on silicon, germanium and other cubic channels", "design": {"channel": "Ge", "host": "Ti", "guest": "Al", "share": 0.4, "nitrogen": 0}, "what": "band alignment of amorphous Ti₀.₆Al₀.₄O₁.₈ and Ge(001), as the mean of 10 stacks", "method": "A stack is periodic, with two abrupt interfaces on Ge(001), and has no native oxide, interlayer, hydrogen or fixed charge. The insulator has just enough extra anions to take the electrons of the faces' cut bonds. The insulator was melted and quenched between the faces by the learned potential PET-MAD, with every mass set to 25 u, under restraints that keep the channel whole, its back bonds free of anions, the anions apart and the film unpolarised. Then r²SCAN relaxed it for up to about eight steps at one k-point, with the channel's inner planes held, and lined up the two sides by the potentials at their atoms. The insulator's edges are medians over 6 cells of the glass alone, which PET-MAD quenched and r²SCAN relaxed. They are from PBE0 with 1/ε∞ of exact exchange, in one snapshot of PET-MAD's zero-point and 300 K vibrations. The channel's edges are HSE06's at r²SCAN's lattice, with the valence edge raised as spin–orbit coupling raises r²SCAN's. The code is our DFT code, but for the channel's lattice and spin–orbit shift and the glass's ε∞, which are VASP's. The optical permittivity is from r²SCAN in VASP.", "check_against_measurements": {"summary": "This method failed its check, against internal photoemission from one group on 12 channels and photoemission from seven groups on silicon. Between channels, a change in the insulator's conduction edge over the channel's valence edge was 0.68 eV off (root mean square), where 0.5 was allowed and predicting no change gives 0.70. A change of insulator was 0.69 eV off for electrons, against 0.64, and 0.87 for holes, against 0.92. Without silica, both were about twice as far off as predicting no change. Against internal photoemission, the conduction edges of insulators other than silica lay 0.5 eV too low on silicon, on average, and 0.5 eV too high on germanium. Barriers for holes were 0.7 eV too high on average, and Al₂O₃'s and HfO₂'s on silicon 0.9 to 2.3 eV too high. Nine of the alloy channels weren't compared, SiGe among them. The channel's gap, which the barrier for electrons subtracts, is unchecked, as are the density, the permittivity and the bonds.", "properties": {}}, "caveats": ["The potential feels no long-range field, and it sets where the ions near the interface end up, and so the interface's dipole. Melting eight pairs again in r²SCAN moved their mean barriers by up to 0.7 eV, and the standard errors leave that out.", "A stack has a gap if r²SCAN gives it over 0.3 eV at its one k-point. The others are averaged in, and the mean is unsound if they are the majority.", "By our own rule, a cell is partly crystallised if its cations' strongest Bragg peak is over half a perfect crystal's. Glassy ones have 0.15 to 0.4 of it, and some lie between.", "The hybrid's gaps of these glasses can miss those of real films by about 2 eV either way. Silica's is 9.9 eV against a measured 8.9 (Afanas'ev and Stesmans, 2000)."], "percent_of_stacks_with_a_gap": 100.0, "channel_gap_ev": 0.618, "values": {"electron_barrier_ev": 1.26, "hole_barrier_ev": 3.468, "insulator_gap_ev": 5.346, "density_g_cm3": 3.137, "optical_permittivity": 3.793}, "standard_errors_of_sampling": {"electron_barrier_ev": 0.105, "hole_barrier_ev": 0.123, "insulator_gap_ev": 0.164, "density_g_cm3": 0.068, "optical_permittivity": 0.108}, "standard_deviation_between_stacks_ev": 0.231, "with_the_glass_edges_from": {"r2scan": {"electron_barrier_ev": 0.404, "hole_barrier_ev": 2.343}, "hse06": {"electron_barrier_ev": 0.907, "hole_barrier_ev": 3.069}, "dielectric_dependent_pbe0_at_rest": {"electron_barrier_ev": 1.345, "hole_barrier_ev": 3.565}}, "partly_crystallised_but_counted_with_the_rest": {"stacks": "0 of 10", "cells_of_the_glass": "0 of 6"}, "definitions": "The barrier for holes is the channel's valence edge less the insulator's, and that for electrons is the insulator's conduction edge less the channel's. By our own rule, the glass's valence edge passes over one filled level for every 20 anions, which in oxides usually puts it 0.2 to 0.7 eV under the highest, and with nitrogen can put it further. Its conduction edge passes over up to as many empty levels that are spread over fewer than ten atoms.", "run_times": ["r²SCAN and HSE06 on the channel's crystal in our DFT code (8 atoms): 44 s on 16 vCPUs (Intel Xeon).", "melt, quench and vibrations of the glass with PET-MAD, 6 runs (112 atoms): 2,667 to 2,996 s each on 4 vCPUs (AMD EPYC).", "r²SCAN relaxation of the glass in our DFT code, 6 runs (112 atoms): 187 to 575 s each on 16 vCPUs (AMD EPYC, Intel Xeon).", "levels of the glass in our DFT code, once with HSE06 and twice with dielectric-dependent PBE0, 6 runs (112 atoms): 313 to 1,207 s each on 16 vCPUs (AMD EPYC, Intel Xeon).", "melt and quench of the insulator on the channel with PET-MAD, 10 runs (244 atoms): 1,110 to 1,631 s each on 16 vCPUs (AMD EPYC, Intel Xeon).", "r²SCAN relaxation of the stack in our DFT code, 10 runs (244 atoms): 225 to 374 s each on 16 vCPUs (AMD EPYC, Intel Xeon)."]}